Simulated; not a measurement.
{"formula": "TbMn4Al8", "space_group": "I4/mmm", "property": "magnetic moments under pressure", "method": {"name": "r²SCAN, from cells of slightly less and more volume with the shape and atoms relaxed, at 0 K", "program": "our DFT code", "known_error": "In our tests of r²SCAN on three strongly magnetic metals, the net moment's fall with pressure was within 12% of the measured one in two of them, but three times too small in YFe₂, and in 29 crystals whose d ln m/d ln V was 1 or more, another meta-GGA found no magnetic order in half, and typically differed by a factor of two in the rest; none of those tests used our PAW files with 4f in the core."}, "notes": ["The remaining notes are on the crystal's structure and ground state.", "Tb is calculated as trivalent, with its 4f electrons held in the core, so their moment and levels are left out. Its PAW file is pslibrary's, regenerated with an added f projector that was set by agreement with VASP.", "A non-collinear magnetic order, of which none was calculated, may be lower.", "r²SCAN can give a metal moments that are too large, or that the real one lacks, and can choose the wrong order."], "caution": "The crystal's structure or ground state is in some doubt; see the notes after the results.", "values": {"log_moment_slope_with_log_volume": 1.43, "hydrostatic_bulk_modulus_GPa": 95.8}, "structure": {"cell": {"a": 8.897, "c": 5.088}, "sites": [["Tb", "2a", 0, 0, 0], ["Mn", "8f", 0.25, 0.25, 0.25], ["Al", "8i", 0.3423, 0, 0], ["Al", "8j", 0.2787, 0.5, 0]], "relaxed_in": "r²SCAN", "starting_structure": "a calculated one from the Materials Project"}, "ground_state": {"method": "r²SCAN", "program": "our DFT code", "energy_above_hull_meV_per_atom": 0, "magnetic_order_without_4f_moments": "antiferromagnetic"}, "notes_on_the_results": {"notes": ["With 2% less and more volume (steps of 0.02 in ln V), and the shape and atoms relaxed, in the same magnetic order, the pressure changes by +2.00 and −1.83 GPa, which is a bulk modulus of 95.8 GPa. Each 1% of volume changes a by 0.31% and c by 0.38%.", "The integral of the spin density's size, which is 1.01 μB per atom, changes by −2.89% when squeezed and by +2.81% when stretched, so d ln m/d ln V is 1.43.", "The remaining notes are on the crystal's structure and ground state.", "Against the structure on which the magnetic orders were first compared, the lowest one's relaxation strains the crystal by up to 2.2% and shifts atoms by up to 0.04 Å."]}, "run_times": {"this_property": ["Our DFT code, r²SCAN relaxation in a fixed cell, 5 runs (26 atoms, 250 k-points, spin-polarised): from 28 s (1 step) to 47 s (3 steps) on 16 vCPUs (AMD EPYC), summing to 3.2 min."]}}